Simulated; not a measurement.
{"reaction": "CoI3 → CoI2 + I", "what": "Loss of I from cobalt triiodide as a radical, in the gas", "about": "Each species is calculated as one uncharged molecule in vacuum, in its lowest form found, whatever its form in a real solid, liquid or vapour. Molecules are chosen to fill series, and some have never been made.", "series": ["Loss of I from MI3 as a radical, in the gas", "Loss of X from CoX3 as a radical, in the gas", "Loss of I from CoIₙ as a radical, in the gas"], "method": {"program": "The DFT code, in Gaussian basis sets, with all electrons and scalar relativity (X2C).", "structures": "Shapes, conformers and spins were searched with the learned potential OrbMol-v2. The lowest few of each spin were then relaxed in PBE0-D3(BJ), which also gave the harmonic vibrations. That used x2c-TZVPPall on C and H, and the energies' basis on other atoms.", "energies": "Single points on those structures, each with a search for lower electronic states, in x2c-TZVPPall (quadruple zeta from K on) with added diffuse functions, and with no counterpoise correction. Open shells are unrestricted, and so is a singlet where that lowers it. Each species has the spin that is lowest in ωB97M-V, which is the main method. ωB97M(2) is a double hybrid. Its second-order term can fail badly for a partly filled d shell, above all in the first row.", "thermal_terms": "An ideal gas at 1 bar, of rigid rotors with PBE0-D3(BJ)'s unscaled harmonic vibrations. The entropy of modes under about 100 cm⁻¹ is damped by Grimme's formula. Only one conformer counts, so entropies and free energies of floppy molecules are rough. All the methods share these terms, and the spin–orbit shift.", "charges_and_bond_orders": "Intrinsic charges and spin populations come from the DFT code's own form of intrinsic atomic orbitals, and bond orders are Wiberg–Mayer indices in similar orbitals.", "spin_orbit_coupling": "Its shift is that of self-consistent two-component PBE0, in a triple-zeta basis with spin–orbit core potentials on heavy atoms. A light degenerate radical has its first-order lowering instead, and a free F, Cl or Br atom has its hydride's shift plus that lowering (an atom's from the DFT code's built-in PBE atom)."}, "check_against_measurements": "On 30 measured transition metals' bond enthalpies (nearly all to F, Cl or methyl, and none of them to Zr or Hf), ωB97M-V is off by a mean of 18 kJ/mol (4.8%), and passes the marks that were set beforehand. Its changes between like molecules are 23% off, and 47 of the 49 clear ones have the right sign. The other methods' mean errors are PBE0-D3(BJ) 3.7%, r²SCAN-D4 6.2%, ωB97M(2) 5.3%, CCSD(T) 3.8% on 25. CCSD(T)'s leaves out 1 case with a free Cu atom or opposed spins, withheld by a rule made after this check showed that such values can be far off.", "check_of_the_search": "Of 139 random reactions that were searched again, with 2.5 times the effort and other random starts, 0 of 263 species and 2 of 32 saddles came out over 4 kJ/mol lower. The largest fall in a barrier was 41 kJ/mol (13%). The reaction enthalpies moved by a mean of 0.1 kJ/mol (0.04%). That leaves out 1 whose repeat hadn't ended.", "doubts": ["Some of these results are doubtful; see the notes after them."], "products_less_reactants": {"enthalpy_at_298_K_kJ_per_mol": {"ωB97M-V": 69.0, "PBE0-D3(BJ)": 90.9, "r²SCAN-D4": 98.7, "ωB97M(2)": 76.0}, "agreement": "The 4 values agree on its sign. They span 30 kJ/mol, or 43% of ωB97M-V's.", "no_value": {"CCSD(T)": "A species has opposed spins, which this run wasn't set up to hold."}, "its_parts_kJ_per_mol": {"ωB97M-V electronic energy": 94.7, "spin–orbit shift": -26.6, "PBE0-D3(BJ) zero-point energy": -1.1, "heating to 298 K": 2.1}, "PBE0-D3(BJ)_entropy_at_298_K_J_per_mol_K": 103, "ωB97M-V_Gibbs_energy_at_1_bar_kJ_per_mol": {"298 K": 38, "500 K": 16, "700 K": -6}, "D3(BJ)_dispersion's_part_of_PBE0's_value_kJ_per_mol": 9.5}, "the_broken_bond_in_PBE0-D3(BJ)": {"ligand": "I", "distances_Å": {"Co–I": 2.548}, "bond_order": 0.44, "relaxed_force_constant_N_per_m": 93, "ligand's_intrinsic_charge_e": -0.24, "ligand's_Bader_charge_e": -0.2, "electronic_energy_to_part_the_unrelaxed_fragments_kJ_per_mol": 140, "their_relaxation_afterwards_kJ_per_mol": {"the rest": -23, "the ligand": 0}}, "ceilings_on_the_rate": {"method": "A rough ceiling, as no path was searched: the equilibrium constant, times the rate at which the two products would rejoin if every collision of hard spheres 5 Å across did so, and at most kT/h. A barrier to rejoining, a change of spin or the need to line up makes the real rate lower, perhaps by powers of ten. It's the forward rate alone, in the high-pressure limit, so a small molecule at a reactor's pressure can be far slower, and a surface far faster. The rates aren't checked against measurements, and an error of 10 kJ/mol changes one 8-fold at 300 °C. The methods share their entropies, whose error can be tenfold too, and isn't in the spread.", "200 °C": {"log10_of_the_rate_per_s": {"ωB97M-V": 7.5, "PBE0-D3(BJ)": 5.1, "r²SCAN-D4": 4.2, "ωB97M(2)": 6.7}, "spread_across_methods_in_powers_of_ten": 3.3, "in_ωB97M-V": {"set_by": "the products' parting", "ΔH_kJ_per_mol": 70, "log10_of_the_prefactor_of_exp(−ΔH/RT)_per_s": 15.2}}, "300 °C": {"log10_of_the_rate_per_s": {"ωB97M-V": 8.8, "PBE0-D3(BJ)": 6.8, "r²SCAN-D4": 6.1, "ωB97M(2)": 8.2}, "spread_across_methods_in_powers_of_ten": 2.7, "in_ωB97M-V": {"set_by": "the products' parting", "ΔH_kJ_per_mol": 71, "log10_of_the_prefactor_of_exp(−ΔH/RT)_per_s": 15.2}}, "400 °C": {"log10_of_the_rate_per_s": {"ωB97M-V": 9.8, "PBE0-D3(BJ)": 8.1, "r²SCAN-D4": 7.5, "ωB97M(2)": 9.2}, "spread_across_methods_in_powers_of_ten": 2.3, "in_ωB97M-V": {"set_by": "the products' parting", "ΔH_kJ_per_mol": 71, "log10_of_the_prefactor_of_exp(−ΔH/RT)_per_s": 15.3}}}, "species": [{"species": "CoI3", "name": "cobalt triiodide", "formula": "CoI3", "spin": "triplet", "⟨S²⟩_in_ωB97M-V": 2.893, "spins_tried": ["singlet", "triplet", "quintet"], "electronic_energies_of_other_low_spins_over_this_one_kJ_per_mol": {"quintet": {"ωB97M-V": 20.9, "PBE0-D3(BJ)": -6.7, "r²SCAN-D4": -53.7, "ωB97M(2)": -41.1}}, "starts_relaxed": {"by the learned potential": 42, "by DFT, until clearly higher": 15}, "in_PBE0-D3(BJ)": {"bonds_to_the_centre": [{"ligand": "I", "count": 1, "distances_Å": {"Co–I": 2.425}, "bond_order": 0.77, "relaxed_force_constant_N_per_m": 166, "ligand's_intrinsic_charge_e": -0.51}, {"ligand": "I", "count": 2, "distances_Å": {"Co–I": 2.548}, "bond_order": 0.44, "relaxed_force_constant_N_per_m": 93, "ligand's_intrinsic_charge_e": -0.24}], "angles_degrees": {"I–Co–I": [79, 141]}, "centre's_charge_e": {"intrinsic": 0.98, "Bader": 0.86}, "centre's_intrinsic_spin_population": 2.62, "dipole_moment_D": 1.69, "highest_filled_level_eV": -7.53, "orbital_gap_eV": 2.47, "zero_point_energy_kJ_per_mol": 4.8, "entropy_at_298_K_J_per_mol_K": 399, "strongest_harmonic_infrared_bands_[cm⁻¹,km/mol]": [[181, 3], [309, 66]], "atoms_Å": "Co 0.000 0.000 0.000; I 1.103 -1.416 -1.630; I -0.416 2.462 0.509; I -1.375 -0.161 2.139"}}, {"species": "CoI2", "name": "cobalt diiodide", "formula": "CoI2", "spin": "quartet", "⟨S²⟩_in_ωB97M-V": 3.763, "spins_tried": ["doublet", "quartet"], "starts_relaxed": {"by the learned potential": 14, "by DFT, until clearly higher": 6}, "in_PBE0-D3(BJ)": {"bonds_to_the_centre": [{"ligand": "I", "count": 2, "distances_Å": {"Co–I": 2.408}, "bond_order": 0.79, "relaxed_force_constant_N_per_m": 177, "ligand's_intrinsic_charge_e": -0.49}], "angles_degrees": {"I–Co–I": [180]}, "centre's_charge_e": {"intrinsic": 0.98, "Bader": 0.85}, "centre's_intrinsic_spin_population": 2.7, "dipole_moment_D": 0.0, "highest_filled_level_eV": -7.9, "orbital_gap_eV": 4.06, "zero_point_energy_kJ_per_mol": 3.6, "entropy_at_298_K_J_per_mol_K": 321, "strongest_harmonic_infrared_bands_[cm⁻¹,km/mol]": [[350, 93]], "atoms_Å": "Co 0.000 0.000 0.000; I 2.252 -0.204 0.827; I -2.252 0.204 -0.826"}}, {"species": "I", "name": "iodine atom", "formula": "I", "smiles": "[I]", "spin": "doublet", "⟨S²⟩_in_ωB97M-V": 0.753}], "notes_on_the_results": {"doubts": ["In ωB97M-V, CoI3 is a mixture of spins (⟨S²⟩ is 2.89, against 2.00 for a pure triplet), and its energy isn't corrected for that.", "The methods disagree on the spin of CoI3: the quintet is lower in PBE0-D3(BJ) and r²SCAN-D4 and ωB97M(2). Every value is for the triplet.", "CoI2 has a degenerate ground state, whose spin–orbit lowering (about 6 kJ/mol to first order) is treated only roughly, and may be missed in part or wholly. Every method shares that error.", "The DFT code warned of CoI3 in ωB97M-V (unstable start), so that method's value is less sure.", "The DFT code warned of CoI3 in ωB97M(2) (unstable start), so that method's value is less sure.", "The DFT code warned of CoI3 in r²SCAN-D4 (unstable start), so that method's value is less sure."]}, "run_times": ["search over shapes, conformers and spins, with the learned potential OrbMol-v2, 2 runs (3 to 4 atoms): 14 to 29 s each on 4 vCPUs (AMD EPYC).", "PBE0-D3(BJ) relaxations and vibrations, in the DFT code, 3 runs (1 to 4 atoms): 6 to 10,683 s each on 4 vCPUs (AMD EPYC).", "single points in four functionals, with PBE0's charges and bond orders, in the DFT code, 4 runs (1 to 4 atoms): 7 to 1,228 s each on 4 vCPUs (AMD EPYC).", "PBE0 single points without and with spin–orbit coupling, in the DFT code, 3 runs (1 to 4 atoms): 4 to 218 s each on 4 vCPUs (AMD EPYC).", "CCSD(T) in a triple-zeta basis, and MP2 in a quadruple-zeta one, in the DFT code (4 atoms): 1,155 s on 16 vCPUs (AMD EPYC).", "CCSD(T) in a triple-zeta basis, and MP2 in a quadruple-zeta one, in the DFT code (3 atoms): 264 s on 8 vCPUs (Intel Xeon).", "CCSD(T) in a triple-zeta basis, and MP2 in a quadruple-zeta one, in the DFT code (1 atoms): 5 s on 4 vCPUs (AMD EPYC).", "PBE0-D3(BJ) single points of the two unrelaxed fragments, in the DFT code (3 atoms): 68 s on 4 vCPUs (AMD EPYC)."]}